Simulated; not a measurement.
{"series": "Rh(acac)3* + O* → Rh(CH3C(O)CHC(CH2)O)(acac)2* + OH* (acac is acetylacetonate, C5H7O2) on Rh(211)", "what_changes": "the layer that covers the face", "about": "These values are gathered from the members' own records, and the series may have further members that aren't given here. A pair of members is compared in the methods that have both. The methods disagree on it if two put it in opposite orders, each by more than any stated margin, and it's otherwise too close to tell if one is within that margin. Signs are counted likewise. A percentage is null where the mean size is within the margin. Agreement between methods doesn't show that they're right.", "quantities": [{"quantity": "the top above the reactants, in eV", "methods_and_checks": ["Plane-wave PAW DFT. rev-vdW-DF2 made the structures and vibrations, from starts that learned potentials proposed, and r²SCAN+rVV10, optB88-vdW and RPBE are single points on those structures. optB88-vdW is close kin to rev-vdW-DF2, so their agreement shows little. RPBE has no dispersion, so it binds large fragments too weakly, to the slab and to each other. A star marks what is adsorbed. Energies are electronic, with no zero-point energy unless they say so. PET-MAD ran with D3 dispersion. A covered cell keeps its whole layer, and no barrier to getting through that is counted. Against 15 barriers of small molecules on Ru, Rh, Ir and NiAl, derived from measurements (three are those of functionals that match molecular beams, one of them RPBE), the mean absolute error was 0.41 eV (46% of the mean size) in rev-vdW-DF2, 0.50 (55%) in r²SCAN+rVV10, 0.35 (39%) in optB88-vdW and 0.16 (18%) in RPBE. On average rev-vdW-DF2 put the 7 from the gas 0.56 eV (77%) too low, the 5 splittings on the surface 0.29 eV (31%) too low and the 3 recombinations 0.28 eV (22%) too high. In rev-vdW-DF2, 29 differences between them of over 0.2 eV (0.87 on average) were 58% off, and 86% had the right sign. So rev-vdW-DF2 missed our pass mark (0.2 eV and 25%, with differences under 50% off and 85% right in sign). RPBE met it. Trends between faces are barely tested. No measured case had a halogen, a precursor or a large ligand, or was on Mo or a silicide. That check is of clean faces. Among spectators only two values were checked, water's binding among O on Ru and CO's barrier to burning among O on Rh (with 0.44 of a layer, against the measured 0.5), and the mean absolute error was 0.18 eV (20% of the mean size) in rev-vdW-DF2, 0.33 (37%) in r²SCAN+rVV10, 0.18 (21%) in optB88-vdW and 0.27 (30%) in RPBE. These are too few for a pass."], "members": [{"member": "none", "rev-vdW-DF2": 1.08, "r²SCAN+rVV10": 0.91, "optB88-vdW": 1.3, "RPBE": 2.37}, {"member": "O*, 10 in the cell, or 5.6 a nm²", "note": "Its own record lists doubts. ", "rev-vdW-DF2": 1.16, "r²SCAN+rVV10": 1.04, "optB88-vdW": 1.21, "RPBE": 1.73}], "agreement": {"margin": 0.05, "all methods but RPBE": {"on_each_member's_sign": {"agree": 2, "disagree": 0}, "on_each_pair's_order": {"agree": 0, "disagree": 1}}, "all methods": {"on_each_member's_sign": {"agree": 2, "disagree": 0}, "on_each_pair's_order": {"agree": 0, "disagree": 1}}, "r²SCAN+rVV10 against rev-vdW-DF2": {"on_each_member's_sign": {"agree": 2, "disagree": 0}, "on_each_pair's_order": {"agree": 1, "disagree": 0}, "mean_difference": -0.145, "mean_absolute_difference_as_percent_of_the_mean_size": 12.9, "mean_absolute_difference_in_changes_between_members_as_percent_of_their_mean_size": 62.5}, "optB88-vdW against rev-vdW-DF2": {"on_each_member's_sign": {"agree": 2, "disagree": 0}, "on_each_pair's_order": {"agree": 0, "disagree": 1}, "mean_difference": 0.135, "mean_absolute_difference_as_percent_of_the_mean_size": 12.1, "mean_absolute_difference_in_changes_between_members_as_percent_of_their_mean_size": 212.5}, "RPBE against rev-vdW-DF2": {"on_each_member's_sign": {"agree": 2, "disagree": 0}, "on_each_pair's_order": {"agree": 0, "disagree": 1}, "mean_difference": 0.93, "mean_absolute_difference_as_percent_of_the_mean_size": 83.0, "mean_absolute_difference_in_changes_between_members_as_percent_of_their_mean_size": 900.0}}}]}